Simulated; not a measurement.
{"series": "Co adatoms on faces of Pd", "what_changes": "the face", "about": "These values are gathered from the members' own records, and the series may have further members that aren't given here. A pair of members is compared in the methods that have both. The methods disagree on it if two put it in opposite orders, each by more than any stated margin, and it's otherwise too close to tell if one is within that margin. Signs are counted likewise. A percentage is null where the mean size is within the margin. Agreement between methods doesn't show that they're right.", "quantities": [{"quantity": "barrier for hopping, in the easiest direction, in eV", "methods_and_checks": ["Plane-wave PAW in the DFT code. Sites and paths were searched on a learned potential that was corrected to each member's first method, and were converged in every semilocal one, while any hybrid's values are single points. A barrier for hopping is the highest saddle on the lowest route that was found from the adatom's lowest site to a copy of it, less that site's energy. On flat faces, mostly of metals, r²SCAN+rVV10's barriers have a median error of 26% against 87 measurements, which misses our mark of 20%."], "members": [{"member": "Pd(100)", "note": "Its own record lists a doubt.", "PBEsol": 1.094, "r²SCAN+rVV10": 0.941, "RPBE": 0.925}, {"member": "Pd(111)", "note": "Its own record lists a doubt.", "PBEsol": 0.168, "r²SCAN+rVV10": 0.122, "RPBE": 0.119}], "agreement": {"margin": 0.02, "all methods": {"on_each_member's_sign": {"agree": 2, "disagree": 0}, "on_each_pair's_order": {"agree": 1, "disagree": 0}}, "r²SCAN+rVV10 against PBEsol": {"on_each_member's_sign": {"agree": 2, "disagree": 0}, "on_each_pair's_order": {"agree": 1, "disagree": 0}, "mean_difference": -0.0995, "mean_absolute_difference_as_percent_of_the_mean_size": 15.8, "mean_absolute_difference_in_changes_between_members_as_percent_of_their_mean_size": 11.6}, "RPBE against PBEsol": {"on_each_member's_sign": {"agree": 2, "disagree": 0}, "on_each_pair's_order": {"agree": 1, "disagree": 0}, "mean_difference": -0.109, "mean_absolute_difference_as_percent_of_the_mean_size": 17.3, "mean_absolute_difference_in_changes_between_members_as_percent_of_their_mean_size": 13.0}}}, {"quantity": "adsorption energy, in eV", "methods_and_checks": ["Plane-wave PAW in the DFT code. Sites and paths were searched on a learned potential that was corrected to each member's first method, and were converged in every semilocal one, while any hybrid's values are single points. An adsorption energy is from the clean slab and the free atom, and is negative where the atom binds. Against 26 measured adsorption energies of metal atoms, nearly all on metals, r²SCAN+rVV10's median error is 26% (0.53 eV; always guessing the measured median gives 15%), and it binds too strongly in 21. That misses our mark of 10%."], "members": [{"member": "Pd(100)", "note": "Its own record lists a doubt.", "PBEsol": -4.793, "r²SCAN+rVV10": -4.365, "RPBE": -3.597}, {"member": "Pd(111)", "note": "Its own record lists a doubt.", "PBEsol": -4.21, "r²SCAN+rVV10": -3.776, "RPBE": -3.05}], "agreement": {"margin": 0.02, "all methods": {"on_each_member's_sign": {"agree": 2, "disagree": 0}, "on_each_pair's_order": {"agree": 1, "disagree": 0}}, "r²SCAN+rVV10 against PBEsol": {"on_each_member's_sign": {"agree": 2, "disagree": 0}, "on_each_pair's_order": {"agree": 1, "disagree": 0}, "mean_difference": 0.431, "mean_absolute_difference_as_percent_of_the_mean_size": 9.6, "mean_absolute_difference_in_changes_between_members_as_percent_of_their_mean_size": 1.0}, "RPBE against PBEsol": {"on_each_member's_sign": {"agree": 2, "disagree": 0}, "on_each_pair's_order": {"agree": 1, "disagree": 0}, "mean_difference": 1.18, "mean_absolute_difference_as_percent_of_the_mean_size": 26.2, "mean_absolute_difference_in_changes_between_members_as_percent_of_their_mean_size": 6.2}}}]}